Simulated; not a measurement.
{"formula": "Ba2ZnTeS5", "space_group": "Cmc2_1", "property": "band gap under pressure", "method": {"name": "r²SCAN+rVV10, from cells of slightly less and more volume with the shape and atoms relaxed, at 0 K", "program": "dft", "known_error": "In our tests of r²SCAN on nine mostly stiff crystals without moments, the gap's dE/d ln V was on average 1.0 eV from the measured one and its dE/dP 7 meV per GPa, though a soft crystal's error per GPa can be many times that."}, "notes": ["The slopes leave out spin–orbit coupling, which can change them.", "The remaining notes are on the crystal's structure and ground state.", "Without spin–orbit coupling, a narrow gap in r²SCAN+rVV10 of a compound of Sb, Te, Hg or Tl can be too wide as well as too narrow."], "caution": "Some of these results are doubtful; see the notes after them.", "values": {"gap_slope_with_pressure_meV_per_GPa": 10.8, "gap_slope_with_log_volume_eV": -0.53, "least_direct_gap_slope_with_log_volume_eV": -0.36, "hydrostatic_bulk_modulus_GPa": 48.8}, "structure": {"cell": {"a": 4.059, "b": 18.083, "c": 12.523}, "sites": [["Ba", "4a", 0, 0.1044, 0], ["Ba", "4a", 0, 0.1252, 0.385], ["Zn", "4a", 0, 0.4439, 0.2368], ["Te", "4a", 0, 0.2152, 0.6723], ["S", "4a", 0, 0.0553, 0.6419], ["S", "4a", 0, 0.2785, 0.0307], ["S", "4a", 0, 0.3057, 0.3146], ["S", "4a", 0, 0.3509, 0.6901], ["S", "4a", 0, 0.5002, 0.3986]], "relaxed_in": "r²SCAN+rVV10", "starting_structure": "a calculated one from the Alexandria database"}, "ground_state": {"method": "r²SCAN+rVV10", "program": "dft", "energy_above_hull_meV_per_atom": 54, "band_gap_eV": 0.79, "band_gap_with_spin_orbit_eV": 0.74, "magnetic_order": "none"}, "notes_on_the_results": {"notes": ["With 2% less and more volume (steps of 0.02 in ln V), and the shape and atoms relaxed, the pressure changes by +1.02 and −0.93 GPa, which is a bulk modulus of 48.8 GPa. Each 1% of volume changes a by 0.23%, b by 0.34% and c by 0.43%.", "The r²SCAN+rVV10 gap changes by +10 meV when squeezed and by −11 meV when stretched, so dE/d ln V is −0.53 eV and dE/dP is 10.8 meV per GPa.", "The least direct gap changes by +7 meV when squeezed and by −7 meV when stretched, so its dE/d ln V is −0.36 eV and its dE/dP is 7.4 meV per GPa.", "A small strain leads to a lower energy, so the structure may be unstable, and these results are for it with its symmetry kept.", "A slope of under 1 eV in the volume is within the method's error, so even its sign is unsure."]}, "run_times": {"this_property": ["r²SCAN+rVV10 relaxation in a fixed cell, 6 runs (18 atoms, 80 k-points): from 19 s (3 steps) to 49 s (7 steps) on 16 vCPUs (AMD EPYC), summing to 3.5 min.", "r²SCAN+rVV10 single point with band energies, 3 runs (18 atoms, 80 k-points, bands at 55 k-points): 21 to 22 s each on 16 vCPUs (AMD EPYC), summing to 64 s.", "Together these used 72 vCPU-minutes."]}}